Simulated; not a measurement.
{"material": "amorphous Si₆₄Al₃₆ oxide", "family": "silicate glasses and oxynitrides", "design": {"base": "Si", "second": "Al", "second_percent": 36, "third": null, "third_percent": 0, "fourth": null, "fourth_percent": 0, "nitrogen": 0}, "nominal_atomic_percent": {"Al": 12.77, "O": 64.54, "Si": 22.7}, "method": "One cell of this glass, which learned potentials quenched from the melt and DFT then relaxed. One cell's values scatter about the glass's. Springs kept the hot anions from pairing. So fast a quench leaves more disorder than a real glass has, and the composition may really crystallise or unmix. VASP then calculated the cells in r²SCAN+rVV10 at one k-point, without spin. A learned potential proposes how the ions follow a strain or a field, and directions in which it slides are pinned. That can leave one cell's modulus a fifth too high. The moduli are Voigt's averages, an upper bound. Neighbours are counted within 1.32 times the cation's usual distance to its three nearest anions, and their means are over the cations. The mean bond length averages each kind of bond's median. The formation energy is from the elements' crystals and molecules, with no correction. The electrons' responses are plain r²SCAN's. The spectrum is of independent electrons on a finer mesh, with the empty bands raised by HSE06's shift. Tauc's line is fitted where α is 30,000 to 200,000 per cm, and no gap is given where it ends well below the cells' lowest transitions. The index is at 633 nm, from ε∞ in a finite field, with that spectrum's dispersion.", "check_against_measurements": {"summary": "Against measurements on dense films and bulk glasses of oxides and oxynitrides, this method's mean error, and its root-mean-square error in a change, were: density 1% low and 5% (45 cases); Young's modulus 18% low and 21% (29 cases); index 1% high and 3% (34 cases); dielectric constant κ 3% low and 37% (76 cases); Tauc gap 13% low and 23% (31 cases, and 1 with no value). Over amorphous materials of all sorts, they were 1% high and 2% for 50 bond lengths, and 1% high and 13% for 53 coordination numbers. No formation energy or thermal conductivity was compared.", "properties": {"density": {"bar": "met", "least_change_taken_as_resolved": "12%"}, "Young's modulus": {"bar": "missed, with an error in a change of 21% (23% among films), against a bar of 11% and 64% for predicting no change", "least_change_taken_as_resolved": "26%"}, "refractive index": {"bar": "missed, with an error in a change of 4.1% among films, against a bar of 3.5% and 19% for predicting no change", "least_change_taken_as_resolved": "7%"}, "dielectric constant κ": {"bar": "missed, with an error in a change of 37% (45% among films), against a bar of 15% and 90% for predicting no change", "least_change_taken_as_resolved": "45%"}, "Tauc gap": {"bar": "missed, with an error in a change of 23%, against a bar of 9% and 39% for predicting no change", "least_change_taken_as_resolved": "26%"}, "mean bond length": {"bar": "missed, with an error in a change of 2.7% among films, against a bar of 2% and 22% for predicting no change", "least_change_taken_as_resolved": "4%"}, "mean coordination number": {"bar": "missed, with an error in a change of 13% (15% among films), against a bar of 10% and 69% for predicting no change", "least_change_taken_as_resolved": "17%"}}}, "atoms_in_the_cell": {"Al": 14, "O": 67, "Si": 23}, "density_g_per_cm3": 2.267, "youngs_modulus_gpa": 78.212, "mean_coordination": 4.0, "mean_bond_length_angstrom": 1.672, "formation_energy_ev_per_atom": -3.005, "bulk_modulus_gpa": 49.907, "shear_modulus_gpa": 31.567, "failures": [], "structure_from_the_learned_potential": {"cubic_cell_side_angstrom": 11.551, "positions_angstrom": {"Al": [[2.579, 8.647, 8.816], [6.985, 4.01, 7.891], [4.541, 9.422, 1.331], [0.867, 4.387, 6.745], [6.139, 11.231, 11.001], [1.483, 2.315, 0.003], [9.492, 7.612, 5.823], [6.463, 4.543, 2.792], [8.432, 1.649, 2.941], [9.749, 4.786, 7.012], [6.469, 8.576, 10.708], [2.944, 5.116, 4.669], [0.077, 4.55, 1.957], [7.852, 6.427, 0.852]], "O": [[6.147, 9.79, 1.994], [3.655, 9.962, 8.485], [1.786, 3.143, 10.102], [8.72, 10.163, 8.659], [0.207, 7.726, 0.348], [3.769, 1.991, 8.862], [2.812, 1.325, 0.491], [9.317, 2.094, 4.352], [5.682, 7.345, 5.401], [4.893, 0.371, 7.149], [5.273, 5.254, 1.828], [1.549, 5.878, 9.813], [10.188, 4.296, 1.151], [1.871, 3.257, 7.46], [6.271, 9.775, 7.63], [6.451, 9.731, 4.583], [3.598, 4.647, 8.858], [9.381, 0.351, 10.583], [10.909, 7.309, 9.482], [8.671, 7.861, 1.331], [7.844, 5.616, 2.465], [3.075, 6.265, 3.422], [6.117, 2.598, 7.929], [8.994, 5.879, 5.819], [4.203, 8.673, 3.627], [8.665, 3.994, 7.993], [8.399, 8.429, 6.792], [10.833, 8.563, 2.695], [4.283, 9.583, 6.027], [1.718, 7.827, 7.504], [6.288, 7.05, 0.182], [2.448, 3.547, 4.147], [8.876, 7.407, 4.012], [9.588, 4.611, 3.824], [9.254, 1.293, 1.531], [3.455, 10.677, 1.818], [1.952, 1.194, 2.938], [5.886, 0.524, 9.561], [6.22, 0.881, 0.708], [4.473, 1.436, 2.628], [4.47, 4.942, 5.423], [10.868, 3.726, 5.939], [7.223, 8.041, 9.253], [1.291, 9.115, 9.92], [11.183, 7.563, 5.858], [1.601, 5.697, 5.803], [7.588, 10.074, 10.991], [10.254, 9.483, 10.739], [3.664, 7.367, 9.379], [3.894, 5.602, 11.254], [2.025, 8.126, 4.911], [6.889, 5.142, 4.527], [5.163, 9.712, 11.192], [11.439, 1.674, 0.119], [6.856, 2.771, 2.614], [0.033, 3.192, 3.413], [8.598, 9.875, 3.104], [10.759, 4.76, 10.232], [7.051, 0.439, 3.182], [4.107, 7.734, 1.263], [8.335, 5.341, 11.185], [0.362, 6.15, 2.437], [1.816, 8.376, 2.356], [1.492, 3.483, 1.554], [9.106, 2.812, 10.911], [6.408, 5.435, 7.147], [11.289, 5.311, 7.811]], "Si": [[4.756, 10.323, 7.405], [7.648, 9.066, 8.064], [9.035, 10.393, 10.222], [3.199, 5.912, 9.801], [0.434, 7.682, 1.927], [9.249, 8.456, 2.676], [9.563, 4.317, 11.221], [5.986, 1.376, 2.17], [7.028, 10.276, 3.192], [11.502, 8.487, 10.477], [2.796, 7.831, 3.513], [8.467, 5.75, 4.116], [4.796, 6.396, 0.772], [3.154, 0.669, 1.895], [1.215, 7.401, 6.083], [1.638, 2.756, 3.055], [9.852, 1.522, 0.031], [2.756, 3.227, 8.831], [5.151, 8.823, 4.944], [0.012, 5.849, 9.397], [10.321, 3.322, 4.443], [5.189, 1.373, 8.401], [5.775, 5.768, 5.742]]}}, "structure_relaxed_by_dft": {"cubic_cell_side_angstrom": 11.536, "positions_angstrom": {"Al": [[2.588, 8.634, 8.813], [6.984, 4.018, 7.895], [4.532, 9.405, 1.334], [0.868, 4.379, 6.727], [6.123, 11.207, 10.991], [1.483, 2.329, 0.006], [9.484, 7.6, 5.805], [6.457, 4.536, 2.8], [8.415, 1.654, 2.952], [9.746, 4.787, 7.007], [6.445, 8.553, 10.699], [2.943, 5.105, 4.661], [0.058, 4.547, 1.967], [7.838, 6.411, 0.841]], "O": [[6.139, 9.769, 1.986], [3.652, 9.958, 8.477], [1.802, 3.158, 10.094], [8.707, 10.142, 8.658], [0.202, 7.684, 0.343], [3.77, 1.985, 8.852], [2.812, 1.338, 0.496], [9.299, 2.079, 4.369], [5.678, 7.338, 5.398], [4.899, 0.375, 7.132], [5.264, 5.237, 1.834], [1.555, 5.883, 9.798], [10.159, 4.311, 1.146], [1.881, 3.263, 7.448], [6.267, 9.762, 7.61], [6.447, 9.72, 4.576], [3.614, 4.648, 8.843], [9.364, 0.343, 10.587], [10.888, 7.298, 9.461], [8.651, 7.847, 1.322], [7.834, 5.609, 2.455], [3.076, 6.247, 3.407], [6.122, 2.603, 7.935], [8.993, 5.868, 5.803], [4.206, 8.659, 3.614], [8.662, 4.012, 8.004], [8.391, 8.408, 6.783], [10.822, 8.57, 2.675], [4.273, 9.575, 6.015], [1.755, 7.806, 7.491], [6.267, 7.028, 0.179], [2.428, 3.542, 4.147], [8.875, 7.403, 3.999], [9.569, 4.591, 3.806], [9.24, 1.308, 1.539], [3.454, 10.664, 1.825], [1.932, 1.187, 2.929], [5.883, 0.508, 9.544], [6.192, 0.879, 0.704], [4.46, 1.442, 2.637], [4.468, 4.928, 5.415], [10.859, 3.735, 5.929], [7.208, 8.027, 9.246], [1.29, 9.09, 9.906], [11.175, 7.562, 5.866], [1.605, 5.692, 5.793], [7.569, 10.048, 10.984], [10.239, 9.463, 10.738], [3.684, 7.363, 9.378], [3.871, 5.582, 11.251], [2.026, 8.112, 4.891], [6.882, 5.148, 4.524], [5.146, 9.692, 11.175], [11.425, 1.689, 0.107], [6.85, 2.77, 2.616], [0.023, 3.189, 3.399], [8.589, 9.87, 3.091], [10.753, 4.75, 10.217], [7.036, 0.437, 3.166], [4.095, 7.72, 1.264], [8.313, 5.338, 11.143], [0.338, 6.144, 2.467], [1.818, 8.363, 2.338], [1.479, 3.49, 1.547], [9.085, 2.808, 10.89], [6.397, 5.437, 7.154], [11.288, 5.308, 7.796]], "Si": [[4.751, 10.312, 7.39], [7.638, 9.046, 8.051], [9.019, 10.372, 10.223], [3.204, 5.905, 9.792], [0.431, 7.666, 1.926], [9.238, 8.452, 2.66], [9.545, 4.316, 11.195], [5.971, 1.38, 2.167], [7.019, 10.265, 3.184], [11.484, 8.465, 10.468], [2.8, 7.815, 3.494], [8.462, 5.745, 4.099], [4.782, 6.376, 0.78], [3.145, 0.671, 1.899], [1.225, 7.39, 6.073], [1.627, 2.752, 3.046], [9.836, 1.526, 0.039], [2.765, 3.227, 8.817], [5.146, 8.81, 4.935], [0.016, 5.839, 9.379], [10.302, 3.31, 4.441], [5.191, 1.372, 8.389], [5.769, 5.762, 5.739]]}}, "run_times": ["melt and quench on the learned potential PET-MAD-S 1.6 (with VASP's single points, to correct its pressure), 4 runs (96 to 104 atoms): 6,552 to 7,646 s each on 4 vCPUs (AMD EPYC).", "r²SCAN+rVV10 relaxation in VASP, 6 runs (96 to 104 atoms): 175 to 389 s each on 16 vCPUs (AMD EPYC, Intel Xeon).", "r²SCAN response to a field in VASP, 4 runs (96 to 104 atoms): 804 to 1,397 s each on 16 vCPUs (AMD EPYC, Intel Xeon).", "r²SCAN response to a field in VASP (again, by damped steps, as the Born charges had missed their sum rule), 3 runs (96 to 104 atoms): 1,145 to 2,626 s each on 16 vCPUs (AMD EPYC).", "r²SCAN+rVV10 force constants in VASP, 4 runs (96 to 104 atoms): 423 to 732 s each on 16 vCPUs (AMD EPYC, Intel Xeon).", "r²SCAN+rVV10 elastic constants in VASP, 6 runs (96 to 104 atoms): 600 to 1,135 s each on 16 vCPUs (AMD EPYC, Intel Xeon).", "HSE06 levels in VASP, 4 runs (96 to 104 atoms): 95 to 136 s each on 16 vCPUs (AMD EPYC).", "r²SCAN optical spectrum in VASP, 4 runs (96 to 104 atoms): 308 to 836 s each on 16 vCPUs (AMD EPYC).", "melt and quench on the learned potential PET-MAD-S 1.6, 2 runs (99 atoms): 3,842 to 4,016 s each on 4 vCPUs (AMD EPYC, Intel Xeon)."]}